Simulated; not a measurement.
{"formula": "W7MoSe16", "space_group": "P-6m2", "property": "electronic permittivity and Born charges", "method": {"name": "HSE06 perturbation theory, with the ions held, on the structure from r²SCAN+rVV10", "program": "dft", "known_error": "In our tests of HSE06 on 19 crystals without moments, the electronic permittivity was typically 2% from the measured one, and at worst 35% too low."}, "notes": ["Those differ slightly, which adds to the error of any difference between the runs, and can by itself fail a check.", "The indices and the reflectance, at normal incidence, hold well below the gap and above the vibrations, and the polarisability is by Clausius and Mossotti's relation. A single permittivity is a mean over directions, and the single index and the reflectance follow from the mean electronic permittivity. The principal indices are listed lowest first, and the birefringence is their spread.", "Tensors have x along a and y in the plane of a and b, and a Born tensor is that of the atom at its site's listed position, with a row for each direction of the field. An element's sites are numbered in the structure's order.", "The structure's stability wasn't tested in HSE06.", "The values leave out spin–orbit coupling."], "caution": "Some of these results are doubtful; see the notes after them.", "structure": {"cell": {"a": 6.602, "c": 13.143}, "sites": [["W", "1a", 0, 0, 0], ["W", "3j", 0.5, 0.5, 0], ["W", "3k", 0.8327, 0.1673, 0.5], ["Mo", "1d", "1/3", "2/3", 0.5], ["Se", "2g", 0, 0, 0.3737], ["Se", "2h", "1/3", "2/3", 0.1267], ["Se", "6n", 0.5001, 0.4999, 0.3734], ["Se", "6n", 0.8333, 0.1667, 0.1267]], "relaxed_in": "r²SCAN+rVV10", "starting_structure": "an ordered model of a disordered alloy, made by putting other elements into a structure from the Materials Project or the Crystallography Open Database and relaxing it with the learned potential PET-OMat"}, "values": {"electronic_permittivity": 11.5, "refractive_index": 3.39, "principal_refractive_indices": [2.475, 3.765, 3.765], "birefringence": 1.29, "reflectance_below_the_gap": 0.296, "electronic_polarisability_Å3_per_formula_unit": 92.1, "electronic_permittivity_tensor": [[14.2, 0, 0], [0, 14.2, 0], [0, 0, 6.13]], "born_charges_e": [{"site": "W1", "mean": -1.01, "tensor": [[-1.22, 0, 0], [0, -1.22, 0], [0, 0, -0.6]]}, {"site": "W2", "mean": -1.02, "tensor": [[-1.22, 0, 0], [0, -1.22, 0], [0, 0, -0.61]]}, {"site": "W3", "mean": -0.92, "tensor": [[-1.19, 0.13, 0], [0.13, -1.04, 0], [0, 0, -0.53]]}, {"site": "Mo", "mean": -1.71, "tensor": [[-2.1, 0, 0], [0, -2.1, 0], [0, 0, -0.93]]}, {"site": "Se1", "mean": 0.46, "tensor": [[0.53, 0, 0], [0, 0.53, 0], [0, 0, 0.31]]}, {"site": "Se2", "mean": 0.51, "tensor": [[0.61, 0, 0], [0, 0.61, 0], [0, 0, 0.3]]}, {"site": "Se3", "mean": 0.59, "tensor": [[0.72, 0.02, -0.01], [0.02, 0.74, 0.01], [-0.03, 0.02, 0.32]]}, {"site": "Se4", "mean": 0.51, "tensor": [[0.61, 0, 0], [0, 0.61, 0], [0, 0, 0.3]]}]}, "ground_state": {"method": "r²SCAN+rVV10", "program": "dft", "energy_above_hull_meV_per_atom": 0, "magnetic_order": "none"}, "notes_on_the_results": {"notes": ["The field's k-mesh was a little too coarse. So HSE06's response is corrected by two thirds of the change that r²SCAN shows from that mesh to a converged one, since HSE06's electronic permittivity changed by about that share in our tests. Uncorrected, the mean electronic permittivity is 11.42.", "Where the gap without exact exchange is narrow or closed, as it is here, HSE06's electronic permittivity can be far off.", "The remaining notes are on the crystal's structure and ground state.", "At its size, the gap in r²SCAN+rVV10 is typically 20 to 40% too narrow, by our tests, and can be under half the real one."]}, "run_times": {"this_property": ["HSE06 single point (24 atoms, 32 k-points): 59 s on 16 vCPUs (AMD EPYC).", "HSE06 DFPT permittivity and Born charges with their ground state (24 atoms, 32 k-points): 20 min on 32 vCPUs (AMD EPYC).", "r²SCAN DFPT permittivity and Born charges with their ground state (24 atoms, 32 k-points): 3.1 min on 16 vCPUs (AMD EPYC).", "r²SCAN DFPT permittivity and Born charges with their ground state (24 atoms, 75 k-points, 75-point k-mesh for the density and further k-points of its own for the field's response): 4.0 min on 4 vCPUs (AMD EPYC 9R45).", "Together these used 12 vCPU-hours."]}}